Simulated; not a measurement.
{"formula": "Ni2IrZn", "space_group": "Cmmm", "property": "orbital make-up of the electronic states", "method": {"name": "r²SCAN, with Löwdin's projections of the states", "program": "our DFT code", "known_error": "In our tests on 61 crystals, our DFT code and VASP agreed within 0.05 eV on a centre and 1 point on a share nine times in ten, but another choice of orbitals often changes a share by 10 to 60% of itself, and typically moves a centre by 0.1 eV, or by 0.3 for an early metal's d and 0.7 for a metal's p."}, "notes": ["Our DFT code projects the states on free atoms' orbitals, made orthogonal by Löwdin's method, and our own script averages over energy, so counts and shares are approximate.", "A shell's centre is the mean energy of the middle 80% of its filled states, over all its element's atoms, and its marks are the means around their 10% and 90% points. Its count includes its share of the bonds, so a formally empty shell has one too.", "In our tests against measurement (in arXiv:1505.05245 and arXiv:2007.11150), r²SCAN put the d states of Zn and Cd 1.6 to 3.2 eV too high.", "Energies are from the Fermi level, and states are counted down to −12 eV, or −17 for Zn 3d. A shell may have gaps between its marks, so its centre is a mean and needn't be a level. Weight in a distant band can pull a mark far out, and the centre too.", "Densities of states are of both spins, and are converged to about 5%, except beside narrow peaks and in dips. Those at the Fermi level are averaged over about 0.1 eV, so beside a steep edge they take in its tail.", "The rest of the states lies in shells that aren't named, such as most elements' outer s, or in no orbital, as between the atoms. Most metals' empty p shells aren't projected on, so their neighbours' counts and shares take in part of that weight.", "These states are calculated without spin–orbit coupling, which would split Ir 5d."], "caution": "The crystal's structure or ground state is in some doubt; see the notes after the results.", "values": {"filled_shells": {"Ni 3d": {"electrons_per_atom": 8.9, "centre_eV": -1.9, "lower_mark_eV": -4.0, "upper_mark_eV": -0.6}, "Ir 5d": {"electrons_per_atom": 8.1, "centre_eV": -3.45, "lower_mark_eV": -6.0, "upper_mark_eV": -0.6}, "Zn 3d": {"electrons_per_atom": 10.0, "centre_eV": -7.54, "lower_mark_eV": -7.9, "upper_mark_eV": -6.7}}, "states_at_the_fermi_level_per_eV_per_atom": 0.77, "mean_states_per_eV_per_atom_in_ranges_from_the_fermi_level": {"−1.5 to 0 eV": 1.64, "−0.3 to 0 eV": 0.94, "0 to 0.3 eV": 0.72, "0 to 1.5 eV": 0.55}, "shares_at_the_fermi_level_percent": {"Ni 3d": 53, "Ir 5d": 34, "the rest": 12}, "states_at_the_fermi_level_per_eV_per_atom_of_its_element": {"Ni 3d": 0.82, "Ir 5d": 1.07, "Zn 3d": 0.013}}, "structure": {"cell": {"a": 5.166, "b": 7.145, "c": 2.617}, "sites": [["Ni", "4e", 0.25, 0.25, 0], ["Ir", "2c", 0.5, 0, 0.5], ["Zn", "2d", 0, 0, 0.5]], "relaxed_in": "r²SCAN", "starting_structure": "a calculated one from the Alexandria database"}, "ground_state": {"method": "r²SCAN", "program": "our DFT code", "energy_above_hull_meV_per_atom": 9, "magnetic_order": "antiferromagnetic", "kind_of_order_is_decided_in_this_method": false}, "notes_on_the_results": {"notes": ["Within 1.5 eV of the Fermi level the density of states, per eV and atom and averaged over about 0.1 eV, is highest (2.54) at −1.25 eV. It stays above half of that from −2.73 to −0.68 eV, which reaches beyond those 1.5 eV. Within 1.5 eV of the Fermi level it is lowest (0.33) at the upper end of that range.", "The remaining notes are on the crystal's structure and ground state.", "The magnetic order is undecided, since the lowest states are too close to rank with confidence. DFT often gives a metal weak moments that the real one lacks, so this one's may not be real."]}, "run_times": {"this_property": ["Our DFT code, r²SCAN single point with density of states (8 atoms, 567 k-points, 3,328-point k-mesh for the density of states, spin-polarised): 34 s on 16 vCPUs (AMD EPYC)."]}}